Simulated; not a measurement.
{"material": "amorphous Ta₅₀Nb₃₀Bi₂₀ oxide", "nominal_atomic_percent": {"Bi": 6.06, "Nb": 9.09, "O": 69.7, "Ta": 15.15}, "how_its_cells_were_made": "The learned potential PET-MAD-S 1.6 cooled 6 melts of about 99 atoms (starting temperature 4200 to 4400 K) at 92 to 96 K/ps, with its pressure corrected to DFT's, to 45% of their starting temperature, and then to 300 K in a few ps. VASP, in r²SCAN+rVV10 without spin, then relaxed each glass's atoms and volume at 0 K. Springs kept the hot anions from pairing. So fast a quench leaves more disorder than a real glass has, and the composition may really crystallise or unmix.", "cell": "Number 3 of 6. One cell's values scatter about the glass's.", "atoms_in_the_cell": {"Bi": 6, "Nb": 9, "O": 69, "Ta": 15}, "structure": {"method": "A learned potential's quench, last relaxed in r²SCAN+rVV10 by our DFT code.", "cubic_cell_side_angstrom": 11.324, "positions_angstrom": {"Bi": [[6.73, 9.23, 7.72], [3.88, 10.88, 6.51], [5.26, 9.49, 0.13], [7.88, 7.27, 10.69], [2.6, 4.37, 9.07], [8.65, 2.97, 7.12]], "Nb": [[8.57, 1.59, 3.72], [6.02, 5.35, 8.27], [0.16, 3.5, 2.97], [5.84, 6.4, 2.18], [10.75, 5.56, 5.58], [1.24, 9.84, 1.73], [6.33, 9.93, 4.18], [5.78, 1.4, 1.59], [2.99, 7.14, 0.58]], "O": [[5.04, 0.47, 8.24], [8.1, 9.46, 3.23], [10.34, 6.31, 10.6], [3.35, 8.39, 10.32], [1.66, 9.27, 3.48], [2.45, 3.93, 6.82], [10.77, 10.19, 2.06], [2.5, 6.25, 7.63], [3.33, 7.38, 5.0], [9.92, 0.27, 4.27], [10.15, 1.03, 9.89], [2.04, 3.29, 2.46], [7.52, 1.21, 9.16], [5.92, 10.67, 5.94], [9.7, 8.37, 0.62], [0.28, 10.15, 10.77], [0.09, 4.34, 1.14], [1.17, 1.92, 10.82], [3.25, 9.1, 1.54], [4.28, 10.03, 4.23], [2.09, 0.15, 1.41], [7.49, 2.08, 2.22], [10.19, 2.25, 2.62], [0.14, 10.61, 7.99], [7.32, 9.03, 0.75], [1.11, 8.02, 0.8], [0.5, 4.2, 9.37], [1.22, 5.78, 5.18], [4.91, 0.48, 11.08], [5.67, 3.42, 8.51], [7.3, 4.82, 6.72], [8.4, 2.84, 5.03], [5.11, 2.16, 3.3], [10.96, 6.85, 7.0], [1.99, 8.83, 7.23], [10.45, 9.29, 6.07], [5.86, 10.98, 2.16], [6.79, 8.37, 5.26], [9.71, 1.06, 6.9], [6.42, 8.73, 9.74], [7.41, 6.29, 1.32], [4.98, 7.15, 0.52], [1.25, 1.71, 8.01], [9.18, 3.4, 10.71], [6.96, 7.12, 7.51], [10.4, 4.1, 6.64], [1.13, 7.8, 9.28], [3.46, 1.62, 5.78], [10.54, 4.9, 3.71], [6.38, 5.91, 3.97], [10.04, 8.61, 9.02], [3.61, 4.4, 4.44], [7.31, 0.3, 4.21], [3.98, 2.24, 1.18], [0.77, 2.86, 4.73], [6.62, 2.22, 11.2], [4.95, 4.71, 1.87], [1.11, 0.37, 5.69], [2.43, 5.68, 10.99], [7.15, 5.41, 9.68], [8.55, 0.17, 0.68], [5.45, 8.24, 2.96], [2.44, 11.25, 9.88], [8.98, 6.45, 5.22], [4.95, 5.76, 6.41], [3.72, 2.43, 9.9], [4.58, 6.37, 8.95], [3.26, 6.72, 2.43], [4.57, 8.87, 7.69]], "Ta": [[8.52, 1.58, 10.7], [7.17, 6.44, 5.6], [10.72, 4.52, 10.79], [3.19, 7.85, 8.5], [3.46, 8.47, 3.46], [3.14, 5.64, 5.84], [8.84, 9.8, 1.59], [10.68, 11.18, 5.91], [0.62, 0.48, 9.38], [5.51, 1.75, 9.47], [0.1, 8.56, 7.59], [11.12, 8.32, 10.58], [1.79, 2.21, 6.19], [3.88, 3.5, 2.83], [2.83, 1.22, 11.24]]}}, "density": {"method": "The volume that VASP's r²SCAN+rVV10 gave after the learned potential's quench.", "known_error": "It was 4% from the measured density (root mean square) in 45 oxide glasses and dense films.", "g_per_cm3": 6.76}, "thermal_conductivity": {"method": "Calculated by the harmonic theory of Allen and Feldman, in r²SCAN+rVV10 without spin, by our plane-wave PAW DFT code. That relaxed the cell's atoms again at its volume, to 0.003 eV/Å, and found its force constants by perturbation theory, at 500 eV and Γ. They were interpolated to 4×4×4 wavevectors, with the long-ranged forces of the Born charges. A mode's diffusivity sums its couplings to the others by the heat flux, and we gave that sum's delta function a Gaussian's standard deviation of 1 meV, which is four spacings of the lower half of the modes. The modes have Bose–Einstein statistics, and the structure is frozen at every temperature. Anharmonicity, the long free paths of sound waves, any electrons' heat and a film's interfaces are left out.", "known_error": "It usually reads low, and it failed its check on films. For about 55 bulk oxide glasses at room temperature, it gave a median 0.8 of the measured value, and 0.65 to 1.1 for eight in ten. About a quarter of those were measured as diffusivities, which we multiplied by our own heat capacities. For 19 oxide and nitride films the median was 0.8 too, but that range was 0.5 to 1.6, and it predicted the changes between one laboratory's films no better than assuming none. In–Zn and In–Ga–Zn oxides read 0.45 to 0.75, and no oxide of Hf or Zr could be checked. Other temperatures are nearly unchecked, and the cold values can be much lower still, as Si₃N₄'s was at 100 K.", "at_300_k_w_per_m_k": 0.671, "along_x_y_and_z_at_300_k_w_per_m_k": [0.68, 0.685, 0.647], "by_temperature_w_per_m_k": {"100 K": 0.35, "150 K": 0.473, "200 K": 0.561, "250 K": 0.624, "300 K": 0.671, "400 K": 0.73, "500 K": 0.765, "600 K": 0.786}}, "dielectric_response": {"method": "Perturbation theory in r²SCAN+rVV10 by our DFT code, on a shifted 2×2×2 mesh, with the ions' part from the harmonic modes at Γ. One soft mode can dominate that part in a cell.", "known_error": "These weren't themselves checked against measurements. In 356 oxide cells both constants were a median 2% above those of a method in VASP, whose static constant erred by about 25% against measured oxides. That one was 1.6 to 1.8 times too high for five of nine films with much La or Zr, and only 0.4 to 0.6 of the four highest measured constants, those of Nb₂O₅, SrTa₂O₆, LaLuO₃ and a bismuth borate.", "electronic_dielectric_constant": 4.57, "static_dielectric_constant": 23.8, "mean_born_charges_e": {"Bi": 4.6, "Nb": 6.25, "O": -2.57, "Ta": 6.24}}, "run_times": ["r²SCAN+rVV10 relaxation, perturbation theory with a field and Allen–Feldman sums in our DFT code (99 atoms): 667 s on 16 vCPUs (AMD EPYC)."]}